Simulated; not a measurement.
{"formula": "GdOI", "space_group": "P4/nmm", "property": "refractive index and optical absorption", "method": {"name": "r²SCAN+rVV10 by independent particles, moved to HSE06's gap, without excitons, local fields, phonons or spin–orbit coupling", "program": "dft", "known_error": "We have no test on magnets, and in our tests on 54 other crystals with direct gaps over 1.2 eV, it missed the refractive index measured below the gap by 3% on average."}, "notes": ["In a magnet one shift for all transitions is crude, and those within an ion's own shell, which colour many such crystals, are missing. Local fields would lower the index and the absorption most for light polarised perpendicular to its layers. In our tests on four layered semiconductors, that index less the one within the layers was 0.2 to 0.6 too high, so a large birefringence may be half the real one, and a small one many times too small or of the wrong sign. If p, d or f levels of I form a band edge, spin–orbit coupling mixes them, which can brighten a weak or forbidden transition, though not one that parity forbids, and can shrink the spread between polarisations. r²SCAN+rVV10 misplaces the f levels of Gd, so the transitions from or to them are unreliable.", "Spin–orbit coupling, which is left out, narrows the band gap by an estimated 0.34 eV, and may move the onsets by as much.", "The remaining notes are on the crystal's structure and ground state.", "The gap in r²SCAN+rVV10 is typically 20 to 30% too narrow, by our tests.", "With spin–orbit coupling a gap in r²SCAN+rVV10 is usually too narrow, so it needn't be nearer the real one than the gap without.", "r²SCAN+rVV10 can choose the wrong magnetic order, or give one to a crystal that really has none."], "caution": "The crystal's structure or ground state is in some doubt; see the notes after the results.", "values": {"refractive_index_at_long_wavelengths": 2.11, "electronic_permittivity": 4.45, "refractive_index_at_589_nm": 2.16, "refractive_index_at_589_nm_by_polarisation": {"across c": 2.2, "along c": 2.09}, "birefringence_at_long_wavelengths": 0.104, "birefringence_at_589_nm": 0.114, "abbe_number": 30, "onset_of_direct_absorption_at_1_per_μm_eV": 4.74, "onset_above_band_gap_eV": 0.23, "onset_of_direct_absorption_at_10_per_μm_eV": 5.12, "direct_absorption_at_589_nm_per_μm": 0, "efficiency_of_an_ideal_solar_cell_0.5_μm_thick_by_direct_absorption_percent": 0.0}, "structure": {"origin_choice": 2, "cell": {"a": 3.964, "c": 9.193}, "sites": [["Gd", "2c", 0.25, 0.25, 0.122], ["O", "2a", 0.75, 0.25, 0], ["I", "2c", 0.25, 0.25, 0.6741]], "relaxed_in": "r²SCAN+rVV10", "starting_structure": "a calculated one from the Alexandria database"}, "ground_state": {"method": "r²SCAN+rVV10", "program": "dft", "energy_above_hull_meV_per_atom": 0, "magnetic_order": "antiferromagnetic"}, "notes_on_the_results": {"notes": ["Every transition is moved up by 1.14 eV, which makes the least direct gap 4.69 eV, as in HSE06. The band gap in HSE06 is 4.51 eV, and without phonons nothing is absorbed between the two.", "The transition across r²SCAN+rVV10's least direct gap, at Γ, is weak: its Kane energy 2|p|²/m is 0.36 eV, as a mean over polarisations (0.53 across c and 0.00 along c). That is summed over the 2 transitions within about 0.03 eV of the lowest. The first transition at that point whose mean Kane energy is 1 eV or more lies 1.08 eV higher.", "Some polarisation reaches 1 per μm at 4.72 eV, and at 4.92 eV all of them do, a spread of 0.20 eV. By axis, it is first reached at 4.72 eV across c and 4.92 eV along c.", "Up to 12 eV, the mean ε₂, smoothed by 0.1 eV, has peaks of 5.9 at 6.5 eV and 8.4 at 8.4 eV.", "The onsets share the error of HSE06's gap. In our tests on crystals other than halides to which it gave 4 to 6 eV, HSE06 missed 14 measured band gaps by 0.4 eV on average, nearly always too narrow, and 28 edges of absorption by as much, either way.", "The remaining notes are on the crystal's structure and ground state.", "Learned potentials relaxed some other structures of this formula and put them higher, and DFT didn't calculate them, so one may still be lower."]}, "run_times": {"this_property": ["HSE06 single point with band energies (6 atoms, 36 k-points, bands at 7 k-points, spin-polarised): 29 s on 16 vCPUs (Intel Xeon).", "r²SCAN+rVV10 single point with independent-particle optics (6 atoms, 256 k-points, 128-point k-mesh for the optics, 93 bands, k·p interpolation between the k-points, spin-polarised): 2.4 min on 4 vCPUs (Intel Xeon).", "r²SCAN+rVV10 single point with independent-particle optics (6 atoms, 256 k-points, 1 k-point for the optics, 39 empty bands, spin-polarised): 2.2 min on 4 vCPUs (Intel Xeon).", "Together these used 26 vCPU-minutes."]}}